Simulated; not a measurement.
{"property": "binding of a point defect to a dislocation", "host": "AlN", "host_structure": "wurtzite", "dislocation": "threading mixed (a+c) dislocation", "burgers_vector": "1/3⟨11-23⟩, 5.87 Å long", "line": "[0001]", "glide_plane": "{1-100}", "form": "a bonding that the learned potential proposed, split or spread over 8 Å", "defect": "Sn in place of Al", "series": ["Substitutes for Al, and its vacancy, at the threading mixed (a+c) dislocation in AlN, by defect", "Sn in place of Al at the dislocations of AlN, by dislocation"], "definition": "The defect's energy in the perfect crystal less that at its best place found at the core, each over the same cell without it, so that a positive value means attraction. The defect is defined by the atoms added and removed, and may take any shape. The main value has the Fermi level at the middle of each method's own gap, and on each side the charge that HSE06 makes stable there, among those found. The cores' own bands keep their filling.", "cell": "A periodic cell of 672 atoms, 10.0 Å long along the line, has two straight dislocations of opposite sign. Each lies 17 Å from the nearest other, and the cell was strained to cancel its mean stress, except along the line. One dislocation takes the defect.", "method": "Plane-wave PAW DFT in our DFT code, at 0 K, with no vibrations or spin–orbit coupling. Every run has a cutoff of 330 eV (the middle of its fade, and below the program's default for many elements) and Gaussian smearing of 0.01 eV. r²SCAN relaxed the structures, at its own lattice. The values in HSE06 and a dielectric-dependent r²SCAN hybrid (23.6% exact exchange, which is 1/ε∞ in r²SCAN) are single points on those. Each supercell's energy follows our DFT code's search for lower electronic states, magnetic ones included. The reference is a perfect supercell of 672 atoms with the same length along the line. Forces are under 0.02 eV/Å, at the k-point (¼, ¼, ¼). Charged cells have Kumagai and Oba's correction, with r²SCAN's static permittivity (a mean of 8.2), and the two cells are aligned by the potential at the atoms farthest from the cores. A charge counts only where our own test finds its carriers bound to the defect, and not spread through the cell or along a core. A carrier that only a hybrid's own relaxation would trap is missed.", "search": "At the core the learned potential PET-MAD made 65 relaxations, from unlike sites and from random leaps. At each charge of the main search another learned potential relaxed 45 starts. DFT relaxed 19 structures: the lowest of those and some sites picked for their strain or bonding, and at other charges its own lowest and some with a bond opened. The perfect crystal was searched likewise, with 5 in DFT.", "known_errors": "This kind of calculation missed its small check against measurements. In Si, r²SCAN binds neutral O 44% and neutral B 90% more strongly than measured, and neutral Au 53% more weakly, though measurements average over sites. A weaker check of sites, mostly against images of nitride alloys, passed with 9 of 10: in eight cases in GaN, AlN and diamond (four from one experiment) r²SCAN puts the solute on the observed side of the core, as its size alone would, and in GaN it picks the dislocation that gathers more Al, but not the one that gathers more Mg. Binding energies in other hosts, and the charge levels, are unchecked. In 15 repeats, a cell with 1.8 times the atoms changed r²SCAN's binding by 0.025 eV (3%) on average, and by up to 0.08 eV (20%) for a charged dopant in GaAs. In 5, a longer line changed it by 0.016 eV (1%) on average. In 29 random cases, two searches from different seeds, one twice as wide and neither with exchanges of atoms, gave main values within 0.05 eV in 25. For a vacancy and an interstitial in SiC they differed by 0.6 and 0.7 eV (19 and 66%). In 6 cases the energy at some charge differed by over 0.1 eV, so the other charges and the levels are less sure. On 67 bindings in 14 semiconductors, r²SCAN in VASP differed by 0.024 eV (2%) on average, and at most by 0.18 eV (43%), for Cu in InP. That leaves out five in which VASP ended in another spin state, and those in which it gave no value. In 58 tests of r²SCAN, PBEsol and RPBE on small cells, these settings gave forces within 0.5% of those at 600 eV with the default cores.", "charge": {"at_the_core": -1, "in_the_perfect_crystal": 1}, "binding_energy_eV": {"r²SCAN": 1.73, "HSE06": 1.2, "dielectric-dependent r²SCAN hybrid": 1.51}, "agreement": "All find attraction. They span 0.53 eV, or 36% of their mean size.", "second_code": {"about": "r²SCAN single points on the same structures and k-points, in VASP at 520 eV with its own PAW files and from the same starting moments, with the charge +1 on both sides.", "binding_eV": {"VASP": 1.1, "our DFT code": 1.09}}, "by_charge": {"+1": {"r²SCAN at the core": "4 N at 2.07–2.18 Å, 0.0 μB", "r²SCAN in the perfect crystal": "4 N at 2.03–2.05 Å, 0.0 μB", "binding_eV": {"r²SCAN": 1.09, "HSE06": 1.02}}, "0": {"r²SCAN at the core": "4 N at 2.12–2.52 Å, 1.0 μB", "r²SCAN in the perfect crystal": "4 N at 2.11–2.18 Å, 1.0 μB", "binding_eV": {"r²SCAN": 3.08}}, "−1": {"r²SCAN at the core": "3 N + 1 Al at 2.16–2.57 Å, 0.0 μB", "r²SCAN in the perfect crystal": "3 N at 2.16 Å, 0.0 μB", "binding_eV": {"r²SCAN": 4.66, "HSE06": 4.61}}, "−2": {"r²SCAN at the core": "3 N + 1 Al at 2.21–2.72 Å, 1.0 μB", "r²SCAN in the perfect crystal": "not calculated"}, "−3": {"r²SCAN at the core": "3 N + 2 Al at 2.26–2.76 Å, 0.0 μB", "r²SCAN in the perfect crystal": "not calculated"}}, "charge_levels": {"about": "Transitions between the charges that count, in eV above the perfect crystal's valence edge, so with no shallow, hydrogen-like ones. HSE06 has only the charges that r²SCAN makes stable in or near its gap, at the core or in the crystal. The core's are given only within the window in which the clean core stays neutral, as judged by the clean array's bands and by opening or forming a bond to trap two carriers, with like trials of one. Here it's narrowed by a deeper trap, which separate runs found by relaxing a guest's charged form without the guest.", "r²SCAN": {"crystal's_gap": 4.91, "in_the_perfect_crystal": {"+1/−1": 3.92}, "window": [0.9, 3.23], "at_the_core": {"+1/0": 2.06, "0/−1": 2.21, "−1/−3": 3.17}, "binding_eV_with_the_Fermi_level_at_the_window's_ends": [1.09, 3.41]}, "HSE06": {"crystal's_gap": 5.59, "in_the_perfect_crystal": {"+1/−1": 4.5}, "window": [1.35, 3.78], "at_the_core": {"+1/−1": 2.7, "−1/−3": 3.73}, "binding_eV_with_the_Fermi_level_at_the_window's_ends": [1.02, 3.26]}}, "by_place": {"about": "r²SCAN's binding at each unlike place that it relaxed, with the charge +1 there and in the perfect crystal.", "columns": ["x from the core's middle (Å)", "y", "the clean site's volume (% over the crystal's)", "nearest atoms", "binding (eV)"], "rows": [[-0.2, -3.8, 15.1, "4 N at 2.07–2.18 Å", 1.09], [-1.9, -2.9, 8.5, "4 N at 2.07–2.13 Å", 0.93], [1.5, -3.0, 12.3, "4 N at 2.07–2.19 Å", 0.58], [0.1, 4.0, 6.3, "4 N at 1.98–2.28 Å", 0.08], [7.7, -8.6, -0.1, "4 N at 2.03–2.05 Å", 0.01, "between the dislocations"], [1.5, 5.0, -8.5, "4 N at 1.99–2.06 Å", -0.35]]}, "structures_in_r²SCAN": {"about": "Of the main states. Atoms are given in Å from the guest, with z along the line, and at the core y normal to {1-100}. The crystal's nearest neighbours are 1.89 Å apart. A Löwdin charge depends on its basis, and suits only a comparison of the two places.", "clean_core": {"period_ang": 4.98, "in_4.98_ang_of_line": {"rings_of_3_4_5_or_7_atoms": {"4": 2}, "atoms_without_their_four_usual_neighbours": {"Al bonded to 3 N": 2, "N bonded to 3 Al": 2}}, "shortest_and_longest_bonds_ang": {"Al–N": [1.78, 2.21]}, "least_and_greatest_bond_angle_deg": [82, 145]}, "at_the_core": {"ang_from_the_core's_middle": 3.7, "side": "away from the extra half-plane (stretched)", "clean_site's_Voronoi_volume_percent_over_the_crystal's": 15.1, "clean_site's_neighbours": {"N": 4}, "electron's_potential_energy_at_the_clean_site_over_the_far_atoms'_eV": -0.78, "nearest_atoms": "3 N + 1 Al at 2.16–2.57 Å", "ang_off_its_site": 0.53, "host_atoms_that_moved_over_0.3_bonds": 3, "Lowdin_charge_e": 1.03, "moment_added_to_the_cell_muB": 0.0, "charge_correction_eV": 0.06, "atoms": ["Sn 0.00 0.00 0.00", "N 0.02 -2.15 -0.26", "N -0.09 -0.19 2.16", "N -1.95 0.75 -0.77", "Al 2.21 0.94 -0.91", "N 2.42 1.04 0.91", "N -0.40 -0.36 -2.88", "Al -0.07 -2.04 -2.18", "Al -1.73 0.68 2.42", "Al -1.87 0.67 -2.65", "Al -2.09 2.56 -0.44", "Al -3.35 -0.26 -0.11", "Al 1.62 -2.92 0.61", "Al -1.57 -3.01 0.22"]}, "in_the_perfect_crystal": {"nearest_atoms": "4 N at 2.03–2.05 Å", "ang_off_its_site": 0.0, "host_atoms_that_moved_over_0.3_bonds": 0, "Lowdin_charge_e": 1.47, "moment_added_to_the_cell_muB": 0.0, "charge_correction_eV": 0.06, "atoms": ["Sn 0.00 0.00 0.00", "N 0.00 1.93 -0.63", "N -1.67 -0.97 -0.63", "N 1.67 -0.96 -0.62", "N 0.00 0.00 2.05", "N 0.00 0.00 -3.03", "Al -1.59 -0.92 -2.54", "Al 0.00 1.84 -2.54", "Al 1.59 -0.92 -2.54", "Al -1.59 -0.92 2.56", "Al 0.00 1.84 2.56", "Al 1.59 -0.92 2.56", "Al -1.59 2.75 0.02", "Al -3.18 0.00 0.02", "Al 3.18 0.00 0.02", "Al 1.59 2.75 0.02", "Al 1.58 -2.75 0.02", "Al -1.58 -2.75 0.02"]}}, "run_times": ["r²SCAN relaxation of the host alone in the dipole's cell, with a search for lower electronic states, in our DFT code (672 atoms): 486 s on 16 vCPUs (AMD EPYC).", "a search of a defect's sites and shapes, with the learned potential PET-MAD, 2 runs (672 atoms): 255 to 260 s each on 16 vCPUs (AMD EPYC, Intel Xeon).", "r²SCAN relaxation of the defect in the dipole's cell, with a search for lower electronic states, in our DFT code, 19 runs (672 atoms): 22 to 112 s each on one H100.", "relaxations with a learned potential, and not DFT, 9 runs (672 atoms): 4 to 31 s each on one shared H100.", "r²SCAN relaxation of the host after the guest has left, in the dipole's cell, with a search for lower electronic states, in our DFT code, 9 runs (672 atoms): 23 to 33 s each on one H100.", "HSE06 single point of the defect in the dipole's cell, with a search for lower electronic states, in our DFT code, 4 runs (672 atoms): 39 to 41 s each on one H100.", "HSE06 single point of the host alone in the dipole's cell, with a search for lower electronic states, in our DFT code (672 atoms): 36 s on one H200.", "r²SCAN relaxation of carriers that the clean core traps, in the dipole's cell, with a search for lower electronic states, in our DFT code, 10 runs (672 atoms): 602 to 3,922 s each on 16 vCPUs (AMD EPYC, Intel Xeon).", "HSE06 single point of carriers that the clean core traps, in the dipole's cell, with a search for lower electronic states, in our DFT code, 2 runs (672 atoms): 37 to 50 s each on one H200.", "r²SCAN relaxation of the host after the guest has left, in the dipole's cell, with a search for lower electronic states, in our DFT code (672 atoms): 1,086 s on 16 vCPUs (Intel Xeon).", "HSE06 single point of carriers that the clean core traps, in the dipole's cell, with a search for lower electronic states, in our DFT code, 4 runs (672 atoms): 1,436 to 2,015 s each on 32 vCPUs (Intel Xeon).", "dielectric-dependent r²SCAN hybrid single point of the defect in the dipole's cell, with a search for lower electronic states, in our DFT code (672 atoms): 53 s on one H100.", "dielectric-dependent r²SCAN hybrid single point of the host alone in the dipole's cell, with a search for lower electronic states, in our DFT code (672 atoms): 53 s on one H200.", "r²SCAN relaxation of the host alone in the perfect supercell, with a search for lower electronic states, in our DFT code (672 atoms): 371 s on 16 vCPUs (AMD EPYC).", "r²SCAN relaxation of the defect in the perfect supercell, with a search for lower electronic states, in our DFT code, 5 runs (672 atoms): 23 to 62 s each on one H100.", "HSE06 single point of the defect in the perfect supercell, with a search for lower electronic states, in our DFT code, 2 runs (672 atoms): 39 to 40 s each on one H100.", "HSE06 single point of the host alone in the perfect supercell, with a search for lower electronic states, in our DFT code (672 atoms): 45 s on one H200.", "dielectric-dependent r²SCAN hybrid single point of the defect in the perfect supercell, with a search for lower electronic states, in our DFT code (672 atoms): 52 s on one H100.", "dielectric-dependent r²SCAN hybrid single point of the host alone in the perfect supercell, with a search for lower electronic states, in our DFT code (672 atoms): 54 s on one H200."]}